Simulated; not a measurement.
{"formula": "GaVO4", "space_group": "Pnc2", "property": "Pockels effect", "method": {"name": "r²SCAN perturbation theory for χ⁽²⁾, the Raman tensors, the Born charges and the vibrations at Γ, in a clamped cell at 0 K and at low optical frequency", "program": "The DFT code, with our own scripts for combining those by Veithen, Gonze and Ghosez's formula", "known_error": "In our tests on ten bulk crystals with gaps over 1.5 eV in r²SCAN, a main entry was typically 16% from the measured one and 0.6 to 1.3 times it, but three or four times off against films of AlN and GaN, and other entries were rougher."}, "notes": ["r is in Voigt's notation, with x, y and z along a, b and c. Symmetry gives the entries that aren't listed, and all change sign in the inverted crystal.", "Each largest value is over all polarisations of the light and directions of the field. The field's sense, which isn't given, is the one that makes r positive, and its parts' signs follow that.", "A field E changes the refractive index n by −n³rE/2.", "The remaining notes are on the crystal's structure and ground state.", "In our tests on thirteen oxides of pentavalent V, the gap in r²SCAN was from 13% narrower than the measured one to 30% wider, and more often wider."], "structure": {"cell": {"a": 4.766, "b": 4.408, "c": 5.573}, "sites": [["Ga", "2a", 0, 0, 0], ["V", "2b", 0.5, 0, 0.3549], ["O", "4c", 0.1861, 0.2186, 0.2766], ["O", "4c", 0.3393, 0.7435, 0.5409]], "relaxed_in": "r²SCAN", "starting_structure": "a calculated one from the Alexandria database"}, "values": {"largest_r_pm_per_V": 13.8, "largest_n3r_pm_per_V": 207, "largest_n3r_over_the_permittivity_along_the_field_pm_per_V": 9.39, "of_the_largest_r": {"light_polarised": "at θ = 42° from z and φ = 90° from x", "field": "at θ = 59° from z and φ = 90° from x", "electrons_part_pm_per_V": 2.91, "ions_part_pm_per_V": 10.9, "clamped_permittivity_along_the_field": 30.4, "vibrations_that_give_most": [{"frequency_cm-1": 185, "part_pm_per_V": 3.45, "kinetic_energy": "62% on Ga, 26% on O and 12% on V"}]}, "of_the_largest_n3r_over_the_permittivity": {"light_polarised": "at θ = 46° from z and φ = 90° from x", "field": "at θ = 20° from z and φ = 90° from x", "refractive_index": 2.469, "r_pm_per_V": 10.5, "electrons_part_pm_per_V": 2.88, "ions_part_pm_per_V": 7.6, "clamped_permittivity_along_the_field": 16.8, "vibrations_that_give_most": [{"frequency_cm-1": 185, "part_pm_per_V": 1.38, "kinetic_energy": "62% on Ga, 26% on O and 12% on V"}, {"frequency_cm-1": 767, "part_pm_per_V": 1.26, "kinetic_energy": "97% on O"}]}, "r_pm_per_V": {"r42": 11.9, "r33": 8.73, "r51": 5.51, "r23": 5.01, "r13": 3.69}, "electrons_parts_pm_per_V": {"r42": 1.94, "r33": 3.22, "r51": 1.34, "r23": 1.54, "r13": 1.15}, "ions_parts_pm_per_V": {"r42": 9.95, "r33": 5.5, "r51": 4.17, "r23": 3.47, "r13": 2.54}, "refractive_indices_for_light_polarised": {"along a": 2.524, "along b": 2.62, "along c": 2.335}}, "ground_state": {"method": "r²SCAN", "program": "dft", "energy_above_hull_meV_per_atom": 43, "magnetic_order": "none"}, "notes_on_the_results": {"notes": ["The electrons' response keeps r²SCAN's own gap, which is about 2.3 eV on its k-mesh, though a mesh can miss the band edges. The cell is clamped, as above its acoustic resonances, so the part that a piezoelectric strain adds is left out.", "The product n³r is largest for about the same light and field as r.", "The remaining notes are on the crystal's structure and ground state.", "The crystal lies 43 meV per atom above another structure of this formula, one built by analogy with a form of InVO₄, in space group Cmcm."]}, "run_times": {"this_property": ["r²SCAN DFPT Raman tensors and χ⁽²⁾ with their ground state (12 atoms, 100 k-points, further k-points of its own for the field's response): 44 s on 16 vCPUs (Intel Xeon).", "r²SCAN DFPT Γ-point phonons, permittivity and Born charges with their ground state (12 atoms, 120 k-points, further k-points of its own for the field's response): 42 s on 16 vCPUs (Intel Xeon).", "Together these used 23 vCPU-minutes."]}}